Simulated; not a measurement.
{"formula": "NpHI2", "space_group": "Cm", "property": "Bader charges", "method": {"name": "r²SCAN+rVV10, with Bader's analysis of the density", "program": "our DFT code", "known_error": "In our tests on over 100 crystals, our DFT code's and VASP's mean charges of an element differed by 0.01 e in the median, and by about 0.3 e at most, in perchlorates, where our DFT code's match a calculation with all the electrons."}, "notes": ["A Bader charge is not an oxidation state: in a salt it's usually smaller, and in an alloy it also counts how the atoms share the space.", "Our own script averages the atoms' charges, and gives any maximum of the density on a bond between two like atoms of a non-metal or metalloid to those atoms.", "The values leave out spin–orbit coupling.", "The remaining notes are on the crystal's structure and ground state.", "A partly filled 5f shell has several states in r²SCAN, and a calculation can end in one that is up to 0.1 eV per atom above the lowest, with another gap and another ranking of the magnetic orders.", "The ground state's moments on neptunium are the spins alone, without the orbital moments that spin–orbit coupling brings. The real moments on neptunium, and their order, may be quite different, or they may vanish.", "r²SCAN puts the filled 5f levels of neptunium too high and the empty ones too low, so the real gap may be much wider than r²SCAN's, as it was by 1.5 to 2 eV in our tests of three dioxides.", "With spin–orbit coupling a gap in r²SCAN+rVV10 is usually too narrow, so it needn't be nearer the real one than the gap without.", "r²SCAN+rVV10 can choose the wrong magnetic order, or give one to a crystal that really has none."], "structure": {"cell": {"a": 7.096, "b": 4.082, "c": 8.118, "beta": 106.84}, "sites": [["Np", "2a", 0, 0, 0], ["H", "2a", 0.3345, 0, 0.9994], ["I", "2a", 0.5713, 0, 0.7213], ["I", "2a", 0.7559, 0, 0.2785]], "relaxed_in": "r²SCAN+rVV10", "starting_structure": "a calculated one from the Alexandria database"}, "values": {"mean_charges_e": {"Np": 1.76, "H": -0.6, "I": -0.58}, "mean_basin_volumes_Å3": {"Np": 20.9, "H": 8.0, "I": 41.8}}, "ground_state": {"method": "r²SCAN+rVV10", "program": "our DFT code", "energy_above_hull_meV_per_atom": 0, "magnetic_order": "antiferromagnetic", "kind_of_order_is_decided_in_this_method": false}, "notes_on_the_results": {"notes": ["The remaining notes are on the crystal's structure and ground state.", "The crystal's structure is within 0.1 Å of space group R3m."]}, "run_times": {"this_property": ["Our DFT code, r²SCAN+rVV10 single point with Bader charges (16 atoms, 96 k-points, spin-polarised): 7.1 min on 16 vCPUs (AMD EPYC)."]}}